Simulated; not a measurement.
{"material": "HfO2 with Sr on 6.25% of the cation sites and compensating vacancies on 3.12% of the O sites, with the dopants in quasi-random arrangement 2, stress-free", "wanted": "its permittivity, stiffness and piezoelectric constants", "series": ["HfO2 with 2 Sr on cation sites and 2 anion vacancies, in a cell of 32 formula units, stress-free: the dopants' arrangement changes"], "method": "Plane-wave PAW DFT in our DFT code, at 0 K, in a neutral periodic cell of 32 formula units, Hf30Sr2O62, with a smooth cutoff centred at 570 eV (510 in HSE06). Structures were searched with the learned potential PET-MAD, and relaxed on the forces of r²SCAN+rVV10. The cations are in one fixed quasi-random arrangement. Vacancies and guest anions are on the lowest sites that a search of each stress-free phase found. The search for the tetragonal phase leans against forms in which Hf and Zr lose their eighth bond, so such a form can lie lower. The cell's edges are relaxed and its angles held, but for the monoclinic one. Values in r²SCAN, PBEsol, LDA and HSE06 are each relaxed again in that functional, on its own lattice. Gaps are between the last filled and the first empty level on four k-points that include Γ, after a search for lower electronic states. Optical permittivities and Born charges are by perturbation theory, on k-points that our DFT code refines. The ions' harmonic response, the stiffness and the Berry phases are by finite differences on the k-point (¼, ¼, ¼), and in HSE06 on those four points.", "definitions": "Permittivities are relative and at fixed strain, stiffnesses are at fixed field, and piezoelectric constants are the proper ones. All are those of one domain, with no part from moving walls, hopping defects or a change of phase. Axes 1, 2 and 3 are x, y and z, which lie along or near each cell's a, b and c. In the polar phase a is the long axis, and c points along the polarisation as counted from the fluorite structure. The tetragonal phase has a cell like the fluorite's, and its fourfold axis is that of its largest shift, which is usually a. d33f is along c, with the plane across it clamped. A mean is a third of the trace. The effective polar frequency is that at which one vibration with all the Born charges' strength would give the ions' part of the permittivity. The shifts are means along axis 3, for a field or a strain along it, and linearity is tested only there. Coordinations are Hoppe's effective ones.", "known_errors": ["Mean errors of r²SCAN+rVV10 against measurements at room temperature, with marks that were set beforehand: monoclinic and polar fluorites' static permittivity, 17% on 4 values (mark 25%); bulk yttria-stabilised zirconia's static permittivity, 21% on 4 values (mark 20%) and 44% on 1 change with doping, which misses; doped tetragonal and cubic films' static permittivity, 41% on 6 values (mark 25%), which misses; yttria-stabilised zirconia's optical permittivity, 9% on 1 value (mark 10%).", "For HfO2 and its alloys alone, the sizes were off by these amounts: static permittivity −31 to +145% (8 values).", "For ZrO2 and its alloys alone, the sizes were off by these amounts: static permittivity −11 to +27% (6 values); optical permittivity +9% (1 value).", "Laboratories differ by up to about half on these permittivities. Stiffnesses, piezoelectric constants, strained films and uncompensated vacancies weren't checked against measurements.", "Against denser k-meshes, in one or two doped cells, the semilocal permittivities, stiffnesses and e33 moved by 0.2% at most, and the shears' e by under 2%, but the one k-point splits tetragonal HfO2's two equal principal values by up to 6%.", "In 16 polar cells VASP, along our DFT code's patterns of shifts, differed on average by 2.9% in the ions' part of ε33, 3.7% in e33 and 0.6% in C33.", "In 3 doped hafnias, the standard deviation between two or three quasi-random arrangements was 0 to 2% in the monoclinic phase's mean static permittivity, 1 to 5% in the polar one's, 18 to 39% in the tetragonal one's and 7 to 43% in e33.", "In 5 doped zirconias, the standard deviation between two or three quasi-random arrangements was 0 to 1% in the monoclinic phase's mean static permittivity, 1 to 10% in the polar one's, 2 to 7% in the tetragonal one's and 3 to 32% in e33."], "doubts": ["Some of these results are doubtful; see the notes after them."], "phases": {"polar orthorhombic (Pca2₁)": {"mean_static_permittivity": {"r²SCAN+rVV10": 28.9, "r²SCAN": 28.6, "PBEsol": 33.0, "LDA": 34.2, "HSE06": 29.0}, "static_permittivity_11_22_33": {"r²SCAN+rVV10": [20.6, 26.0, 40.2], "r²SCAN": [20.8, 27.2, 37.6], "PBEsol": [22.2, 28.6, 48.3], "LDA": [22.7, 30.2, 49.6], "HSE06": [20.2, 26.8, 40.1]}, "mean_optical_permittivity": {"r²SCAN+rVV10": 4.59, "r²SCAN": 4.57, "PBEsol": 4.98, "LDA": 5.01, "HSE06": 4.29}, "e33_C_per_m2": {"r²SCAN+rVV10": -1.2, "r²SCAN": -1.04, "PBEsol": -1.04, "LDA": -0.98, "HSE06": -0.88}, "e31_C_per_m2": {"r²SCAN+rVV10": 0.69, "r²SCAN": -0.17, "PBEsol": 1.49, "LDA": 3.77, "HSE06": 0.29}, "e32_C_per_m2": {"r²SCAN+rVV10": -1.84, "r²SCAN": -1.73, "PBEsol": -1.77, "LDA": -0.38, "HSE06": -1.54}, "e15_C_per_m2": {"r²SCAN+rVV10": 0.49, "r²SCAN": 0.31, "PBEsol": 0.53, "LDA": 0.72, "HSE06": 0.29}, "e24_C_per_m2": {"r²SCAN+rVV10": 0.8, "r²SCAN": 0.75, "PBEsol": 0.88, "LDA": 1.27, "HSE06": 0.68}, "d33_pm_per_V": {"r²SCAN+rVV10": -4.7, "r²SCAN": -2.6, "PBEsol": -5.4, "LDA": -11.4, "HSE06": -2.3}, "d31_pm_per_V": {"r²SCAN+rVV10": 12.6, "r²SCAN": 5.6, "PBEsol": 18.7, "LDA": 32.9, "HSE06": 6.6}, "d32_pm_per_V": {"r²SCAN+rVV10": -12.0, "r²SCAN": -8.8, "PBEsol": -14.1, "LDA": -8.1, "HSE06": -7.8}, "d15_pm_per_V": {"r²SCAN+rVV10": 14.9, "r²SCAN": 9.1, "PBEsol": 18.2, "LDA": 20.4, "HSE06": 7.9}, "d24_pm_per_V": {"r²SCAN+rVV10": 11.5, "r²SCAN": 11.3, "PBEsol": 13.2, "LDA": 23.2, "HSE06": 9.5}, "d33f_pm_per_V": {"r²SCAN+rVV10": -4.59, "r²SCAN": -3.93, "PBEsol": -4.06, "LDA": -2.8, "HSE06": -3.13}, "C11_C22_C33_GPa": {"r²SCAN+rVV10": [328, 384, 388], "r²SCAN": [314, 379, 384], "PBEsol": [300, 369, 375], "LDA": [270, 403, 407], "HSE06": [299, 385, 391]}, "C23_C13_C12_GPa": {"r²SCAN+rVV10": [133, 124, 150], "r²SCAN": [130, 112, 138], "PBEsol": [130, 120, 143], "LDA": [146, 139, 135], "HSE06": [130, 105, 132]}, "C44_C55_C66_GPa": {"r²SCAN+rVV10": [76, 42, 93], "r²SCAN": [75, 41, 89], "PBEsol": [70, 39, 84], "LDA": [59, 48, 80], "HSE06": [76, 42, 85]}, "Hill_bulk_and_shear_moduli_GPa": {"r²SCAN+rVV10": [212, 80], "r²SCAN": [202, 80], "PBEsol": [202, 74], "LDA": [206, 74], "HSE06": [199, 81]}, "gap_eV": {"r²SCAN+rVV10": 4.63, "r²SCAN": 4.7, "PBEsol": 4.16, "LDA": 4.18, "HSE06": 5.81}, "lattice_constants_A": {"r²SCAN+rVV10": [5.247, 5.077, 5.084], "r²SCAN": [5.266, 5.089, 5.098], "PBEsol": [5.242, 5.076, 5.083], "LDA": [5.175, 5.039, 5.044], "HSE06": [5.263, 5.092, 5.101]}, "what_explains_them_in_r²SCAN+rVV10": {"volume_per_cation_site_A3": 33.86, "density_g_per_cm3": 9.996, "by_element": {"Sr": {"coordination": 6.5, "bond_A": 2.469, "bader_charge_e": 1.6, "mean_born_charge_e": 2.64, "shift_against_O_pm_per_MV_per_cm": 1.62, "shift_against_O_pm_per_percent_of_strain": -1.18}, "Hf": {"coordination": 6.4, "bond_A": 2.119, "bader_charge_e": 2.72, "mean_born_charge_e": 5.16, "shift_against_O_pm_per_MV_per_cm": 1.76, "shift_against_O_pm_per_percent_of_strain": -0.92}, "O": {"coordination": 3.2, "bond_A": 2.123, "bader_charge_e": -1.37, "mean_born_charge_e": -2.58}}, "largest_shear_stress_that_the_held_shape_leaves_GPa": 0.9, "anions'_mean_polar_shift_A": 0.209, "vacancies'_and_guest_anions'_sites": [{"what": "anion vacancy", "bonded_sites": ["Hf", "Hf", "Sr"], "nearest_dopant_A": 2.2, "nearest_vacancy_A": 2.8}, {"what": "anion vacancy", "bonded_sites": ["Hf", "Hf", "Sr", "Sr"], "nearest_dopant_A": 2.1, "nearest_vacancy_A": 2.8}], "effective_polar_frequency_per_cm": 247, "ions'_part_of_the_permittivity_33": {"linear": 35.5, "between fields of ±1 MV/cm": 37.3}, "with_the_ions_clamped": {"e33_C_per_m2": 0.49, "C33_GPa": 448}, "ions'_part_of_e33_C_per_m2": {"linear": -1.7, "between strains of ±0.5%": -1.71}}}, "tetragonal (P4₂/nmc)": {"mean_static_permittivity": {"r²SCAN+rVV10": 25.8, "r²SCAN": 26.7, "PBEsol": 27.5, "LDA": 26.2, "HSE06": 25.9}, "static_permittivity's_principal_values": {"r²SCAN+rVV10": [21.8, 26.9, 28.6], "r²SCAN": [22.4, 27.7, 30.0], "PBEsol": [23.4, 28.6, 30.6], "LDA": [22.5, 27.3, 28.8], "HSE06": [22.0, 26.7, 28.9]}, "mean_optical_permittivity": {"r²SCAN+rVV10": 4.62, "r²SCAN": 4.6, "PBEsol": 5.01, "LDA": 5.04, "HSE06": 4.32}, "Hill_bulk_and_shear_moduli_GPa": {"r²SCAN+rVV10": [213, 84]}, "gap_eV": {"r²SCAN+rVV10": 4.64, "r²SCAN": 4.67, "PBEsol": 4.11, "LDA": 4.07, "HSE06": 5.85}, "lattice_constants_A": {"r²SCAN+rVV10": [5.161, 5.101, 5.089], "r²SCAN": [5.179, 5.114, 5.101], "PBEsol": [5.157, 5.1, 5.087], "LDA": [5.105, 5.056, 5.045], "HSE06": [5.177, 5.114, 5.102]}, "share_of_Hf_and_Zr_with_eight_bonds_of_those_that_vacancies_allow": {"r²SCAN+rVV10": 0.4, "r²SCAN": 0.4, "PBEsol": 0.4, "LDA": 0.4, "HSE06": 0.4}, "what_explains_them_in_r²SCAN+rVV10": {"volume_per_cation_site_A3": 33.5, "density_g_per_cm3": 10.104, "by_element": {"Sr": {"coordination": 7.4, "bond_A": 2.514, "bader_charge_e": 1.61, "mean_born_charge_e": 2.6, "shift_against_O_pm_per_MV_per_cm": 0.87}, "Hf": {"coordination": 6.6, "bond_A": 2.131, "bader_charge_e": 2.73, "mean_born_charge_e": 5.16, "shift_against_O_pm_per_MV_per_cm": 0.93}, "O": {"coordination": 3.3, "bond_A": 2.137, "bader_charge_e": -1.37, "mean_born_charge_e": -2.58}}, "largest_shear_stress_that_the_held_shape_leaves_GPa": 1.4, "anions'_mean_tetragonal_shift_along_a_b_c_A": [0.22, 0.08, 0.0], "vacancies'_and_guest_anions'_sites": [{"what": "anion vacancy", "bonded_sites": ["Hf", "Hf", "Hf", "Sr"], "nearest_dopant_A": 2.1, "nearest_vacancy_A": 3.3}, {"what": "anion vacancy", "bonded_sites": ["Hf", "Hf", "Hf", "Sr"], "nearest_dopant_A": 2.1, "nearest_vacancy_A": 3.3}], "effective_polar_frequency_per_cm": 264, "ions'_part_of_the_permittivity_33": {"linear": 22.9, "between fields of ±1 MV/cm": 22.9}}}, "monoclinic (P2₁/c)": {"mean_static_permittivity": {"r²SCAN+rVV10": 17.2, "r²SCAN": 17.7, "PBEsol": 18.2, "LDA": 17.4, "HSE06": 17.1}, "static_permittivity's_principal_values": {"r²SCAN+rVV10": [14.9, 17.6, 19.1], "r²SCAN": [15.5, 18.0, 19.5], "PBEsol": [15.8, 18.5, 20.3], "LDA": [14.9, 17.6, 19.5], "HSE06": [15.2, 17.3, 18.7]}, "mean_optical_permittivity": {"r²SCAN+rVV10": 4.44, "r²SCAN": 4.41, "PBEsol": 4.79, "LDA": 4.82, "HSE06": 4.14}, "Hill_bulk_and_shear_moduli_GPa": {"r²SCAN+rVV10": [194, 90]}, "gap_eV": {"r²SCAN+rVV10": 4.22, "r²SCAN": 4.29, "PBEsol": 3.78, "LDA": 3.72, "HSE06": 5.42}, "lattice_constants_A": {"r²SCAN+rVV10": [5.325, 5.146, 5.183], "r²SCAN": [5.349, 5.164, 5.189], "PBEsol": [5.326, 5.148, 5.183], "LDA": [5.272, 5.102, 5.144], "HSE06": [5.353, 5.174, 5.186]}, "what_explains_them_in_r²SCAN+rVV10": {"angles_deg": [90.0, 90.0, 99.3], "volume_per_cation_site_A3": 35.04, "density_g_per_cm3": 9.659, "by_element": {"Sr": {"coordination": 6.0, "bond_A": 2.398, "bader_charge_e": 1.6, "mean_born_charge_e": 2.67, "shift_against_O_pm_per_MV_per_cm": 0.69}, "Hf": {"coordination": 6.5, "bond_A": 2.119, "bader_charge_e": 2.71, "mean_born_charge_e": 5.06, "shift_against_O_pm_per_MV_per_cm": 0.53}, "O": {"coordination": 3.3, "bond_A": 2.126, "bader_charge_e": -1.36, "mean_born_charge_e": -2.53}}, "largest_shear_stress_that_the_held_shape_leaves_GPa": 0.9, "vacancies'_and_guest_anions'_sites": [{"what": "anion vacancy", "bonded_sites": ["Hf", "Hf", "Sr"], "nearest_dopant_A": 2.1, "nearest_vacancy_A": 6.2}, {"what": "anion vacancy", "bonded_sites": ["Hf", "Hf", "Sr"], "nearest_dopant_A": 2.1, "nearest_vacancy_A": 6.2}], "effective_polar_frequency_per_cm": 333, "ions'_part_of_the_permittivity_33": {"linear": 13.4, "between fields of ±1 MV/cm": 13.4}}}}, "changes": {"from": "HfO2 with Sr on 6.25% of the cation sites and compensating vacancies on 3.12% of the O sites, stress-free", "the polar phase's mean static permittivity": {"r²SCAN+rVV10": 7.7, "r²SCAN": 6.6, "PBEsol": 10.5, "LDA": 13.0, "HSE06": 7.7, "methods_agree_on_the_sign": "yes"}, "the polar phase's e33, in C/m²": {"r²SCAN+rVV10": 0.2, "r²SCAN": 0.22, "PBEsol": 0.26, "LDA": 0.49, "HSE06": 0.35, "methods_agree_on_the_sign": "yes"}, "the polar phase's d33 with its plane clamped, in pm/V": {"r²SCAN+rVV10": -0.72, "r²SCAN": -0.46, "PBEsol": -0.31, "LDA": 1.26, "HSE06": 0.21, "methods_agree_on_the_sign": "no"}, "the tetragonal phase's mean static permittivity": {"r²SCAN+rVV10": -7.8, "r²SCAN": -3.2, "PBEsol": -4.9, "LDA": -9.1, "HSE06": -2.8, "methods_agree_on_the_sign": "yes", "note": "In at least one method the other case's tetragonal cell is far from its pure phase."}, "the monoclinic phase's mean static permittivity": {"r²SCAN+rVV10": -0.4, "r²SCAN": -0.4, "PBEsol": -0.4, "LDA": -1.0, "HSE06": -0.4, "methods_agree_on_the_sign": "yes"}}, "r²SCAN+rVV10_structure_of_the_polar_phase": {"cell_A": [[10.495, 0.0, 0.0], [0.0, 10.154, 0.0], [0.0, 0.0, 10.167]], "fractional_positions": {"Sr": "0.9947 0.0090 0.9843; 0.9844 0.7273 0.7522", "Hf": "0.9859 0.9923 0.5135; 0.0179 0.7652 0.2503; 0.9948 0.4936 0.0121; 0.9862 0.4946 0.4908; 0.0191 0.2804 0.7489; 0.0140 0.2547 0.2574; 0.7345 0.9901 0.7340; 0.7689 0.9857 0.2516; 0.7321 0.7665 0.0011; 0.7397 0.7594 0.4946; 0.7500 0.4998 0.7299; 0.7679 0.4972 0.2399; 0.7406 0.2445 0.0037; 0.7434 0.2518 0.4963; 0.4760 0.9957 0.9989; 0.4846 0.9908 0.4966; 0.5105 0.7424 0.7348; 0.5173 0.7567 0.2492; 0.4945 0.4848 0.0080; 0.4867 0.4828 0.4999; 0.5204 0.2562 0.7557; 0.5197 0.2528 0.2518; 0.2625 0.0111 0.7380; 0.2638 0.9941 0.2541; 0.2433 0.7461 0.0140; 0.2329 0.7613 0.5059; 0.2731 0.4949 0.7604; 0.2712 0.4942 0.2571; 0.2357 0.2611 0.0118; 0.2339 0.2631 0.5041", "O": "0.8319 0.8899 0.8709; 0.8655 0.8696 0.6161; 0.8734 0.8576 0.3762; 0.8755 0.8467 0.1306; 0.9164 0.4974 0.8287; 0.8341 0.6035 0.5764; 0.9376 0.5913 0.3133; 0.8226 0.5954 0.0647; 0.8946 0.2216 0.8782; 0.8845 0.3608 0.6170; 0.8604 0.3635 0.3691; 0.8910 0.3619 0.1186; 0.8323 0.1078 0.6045; 0.9252 0.1029 0.3526; 0.8232 0.1077 0.1095; 0.5769 0.8756 0.8696; 0.6241 0.8779 0.6161; 0.6168 0.8882 0.3733; 0.6331 0.8998 0.1215; 0.6970 0.6662 0.8175; 0.5903 0.6331 0.5840; 0.6874 0.6579 0.3232; 0.5771 0.6528 0.0801; 0.6308 0.3929 0.8712; 0.6348 0.3768 0.6188; 0.6153 0.3896 0.3735; 0.6399 0.3879 0.1243; 0.6654 0.1405 0.8437; 0.5829 0.1364 0.5939; 0.6762 0.1473 0.3372; 0.5691 0.1556 0.0784; 0.3054 0.8855 0.8866; 0.3834 0.8623 0.6304; 0.3659 0.8569 0.3765; 0.3919 0.8535 0.1237; 0.4391 0.5940 0.8393; 0.3359 0.6044 0.5911; 0.4378 0.5933 0.3335; 0.3333 0.5883 0.0848; 0.3759 0.3572 0.8812; 0.3878 0.3556 0.6301; 0.3659 0.3571 0.3807; 0.3889 0.3552 0.1319; 0.4211 0.1004 0.8259; 0.3283 0.0995 0.5688; 0.4321 0.0913 0.3259; 0.3220 0.0948 0.0836; 0.1299 0.8965 0.6396; 0.1167 0.8971 0.3834; 0.1460 0.8843 0.1307; 0.1869 0.6495 0.8419; 0.0793 0.6536 0.5498; 0.1899 0.6626 0.3175; 0.0665 0.6663 0.0683; 0.1290 0.3898 0.8835; 0.1399 0.4055 0.6286; 0.1167 0.3902 0.3784; 0.1416 0.4069 0.1311; 0.1573 0.1426 0.8428; 0.0800 0.1577 0.5937; 0.1803 0.1549 0.3400; 0.0885 0.1711 0.1028"}}, "notes_on_the_results": {"doubts": ["In every method the polar cell lies 26 to 37% of the way from the pure phase to the tetragonal phase, so its piezoelectric constants can be far from an undistorted one's.", "In every method the tetragonal cell has distorted with the cell's own period, and only 40% of the Hf and Zr that could have eight bonds keep them. That can halve its permittivity."]}, "run_times": ["one phase's search with PET-MAD, and its r²SCAN+rVV10 relaxations in our DFT code, 3 runs (94 atoms): 1,861 to 1,996 s each on 4 vCPUs (AMD EPYC).", "one phase's search with PET-MAD, and its r²SCAN+rVV10 relaxations in our DFT code, 3 runs (94 atoms): 4,375 to 6,844 s each on 8 vCPUs (AMD EPYC 9755, Intel Xeon).", "r²SCAN+rVV10 relaxations and responses to fields and strains, for 3 phases, in our DFT code (94 atoms): 6,404 s on 16 vCPUs (Intel Xeon).", "the phases relaxed again in r²SCAN, in our DFT code, with steps from PET-MAD (94 atoms): 316 s on 8 vCPUs (Intel Xeon).", "r²SCAN relaxations and responses to fields and strains, for 3 phases, in our DFT code (94 atoms): 13,484 s on 16 vCPUs (Intel Xeon).", "the phases relaxed again in PBEsol, in our DFT code, with steps from PET-MAD (94 atoms): 196 s on 8 vCPUs (Intel Xeon).", "PBEsol relaxations and responses to fields and strains, for 3 phases, in our DFT code (94 atoms): 2,600 s on 16 vCPUs (AMD EPYC).", "the phases relaxed again in LDA, in our DFT code, with steps from PET-MAD (94 atoms): 251 s on 8 vCPUs (Intel Xeon).", "LDA relaxations and responses to fields and strains, for 3 phases, in our DFT code (94 atoms): 2,173 s on 16 vCPUs (Intel Xeon).", "HSE06 relaxations and responses to fields and strains, for 3 phases, in our DFT code (94 atoms): 21,950 s on 16 vCPUs (Intel Xeon)."]}